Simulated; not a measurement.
{"formula": "AuRu(SO4)2", "space_group": "P-1", "property": "electric field gradients and quadrupole couplings", "method": {"name": "r²SCAN", "program": "dft", "known_error": "These runs use the DFT code's usual PAW data, as the ground state did."}, "notes": ["The gradients are for atoms at rest. Vzz is the tensor's principal value of largest size. A coupling is the size of eQVzz/h, for the isotope's tabulated quadrupole moment Q (Stone, IAEA, INDC(NDS)-0833, 2021). A site's number counts its element's sites in the structure's order.", "Spin–orbit coupling is left out, which can move the gradients at and beside Au. In our tests it moved some heavy elements' by next to nothing, and Bi's in Bi₂Se₃ by over half.", "The gradients are those of the magnetic state, whose order, uneven filling of the orbitals or slight distortion can give a site a gradient or an asymmetry that the structure's symmetry forbids. Where it makes a site's atoms differ, the largest is given. An NQR line leaves out the hyperfine field of that order, which would split it.", "The gradient at Ru depends on how its open d shell is filled, which spin–orbit coupling, left out here, can change. In our tests on four salts of Fe with nearly degenerate d orbitals, the splittings were mostly 1.6 to 3 times too large.", "The remaining notes are on the crystal's structure and ground state.", "The magnetic orders were compared without spin–orbit coupling, which is strong on Ru, and can change which is lowest.", "r²SCAN can choose the wrong magnetic order, or give one to a crystal that really has none."], "caution": "The crystal's structure or ground state is in some doubt; see the notes after the results.", "structure": {"cell": {"a": 4.834, "b": 4.847, "c": 7.838, "alpha": 89.29, "beta": 83.95, "gamma": 65.1}, "sites": [["Au", "1a", 0, 0, 0], ["Ru", "1g", 0, 0.5, 0.5], ["S", "2i", 0.4021, 0.8512, 0.3053], ["O", "2i", 0.2562, 0.748, 0.4498], ["O", "2i", 0.2586, 0.2806, 0.6883], ["O", "2i", 0.287, 0.1898, 0.3173], ["O", "2i", 0.3605, 0.7591, 0.1345]], "relaxed_in": "r²SCAN", "starting_structure": "a calculated one from the Alexandria database"}, "values": {"sites": {"Au": {"Vzz_1e21_V_per_m2": -26.3, "asymmetry": 0.45, "Vzz_axis": "towards a neighbouring O", "isotope": "197Au", "quadrupole_coupling_size_MHz": 347, "highest_NQR_line_MHz": 179}, "Ru": {"Vzz_1e21_V_per_m2": -16.5, "asymmetry": 0.57, "isotope": "101Ru", "quadrupole_coupling_size_MHz": 184, "highest_NQR_line_MHz": 52.2}, "S": {"Vzz_1e21_V_per_m2": -0.98, "asymmetry": 0.51, "isotope": "33S", "quadrupole_coupling_size_MHz": 1.65, "highest_NQR_line_MHz": 0.861}, "O1": {"Vzz_1e21_V_per_m2": 14.8, "asymmetry": 0.34, "isotope": "17O", "quadrupole_coupling_size_MHz": 9.17, "highest_NQR_line_MHz": 2.69}, "O2": {"Vzz_1e21_V_per_m2": 14.3, "asymmetry": 0.28, "isotope": "17O", "quadrupole_coupling_size_MHz": 8.88, "highest_NQR_line_MHz": 2.62}, "O3": {"Vzz_1e21_V_per_m2": 14.3, "asymmetry": 0.26, "isotope": "17O", "quadrupole_coupling_size_MHz": 8.83, "highest_NQR_line_MHz": 2.61}, "O4": {"Vzz_1e21_V_per_m2": 14.1, "asymmetry": 0.42, "isotope": "17O", "quadrupole_coupling_size_MHz": 8.75, "highest_NQR_line_MHz": 2.54}}}, "ground_state": {"method": "r²SCAN", "program": "dft", "energy_above_hull_meV_per_atom": 33, "magnetic_order": "antiferromagnetic"}, "notes_on_the_results": {"notes": ["By Löwdin's projections in the DFT code, Au's d orbitals hold 9.63 electrons, and dxy + dx²−y² − (dxz + dyz)/2 − dz² is +0.35, with z along the axis of Vzz. These counts move charge from anions to cations, so they compare only between sites with like neighbours, and to about 0.03 electron. A positive imbalance makes Vzz more positive, but uneven p orbitals, which aren't counted, often outweigh it.", "The gradient at Au is less sure than the known error says. Those of linear gold(I) were 11 to 38% too small, and those of square-planar gold(III) up to 1.9 mm/s off, most of all where the measured one is near zero.", "The remaining notes are on the crystal's structure and ground state.", "The crystal's relaxation began in space group C2/m with 12 atoms in the primitive cell, and didn't keep that symmetry.", "Without a U, the gap in r²SCAN of a compound with moments on an open d shell can be several times too narrow."]}, "run_times": {"this_property": ["r²SCAN single point with electric field gradients (24 atoms, 120 k-points, spin-polarised): 77 s on 16 vCPUs (Intel Xeon).", "r²SCAN single point (24 atoms, 120 k-points, spin-polarised): 74 s on 16 vCPUs (Intel Xeon).", "Together these used 40 vCPU-minutes."]}}